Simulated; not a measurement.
{"formula": "Sr2Bi2O2Se3", "space_group": "C2/m", "property": "point defect", "of": {"defect": "Se on O's site"}, "method": {"name": "HSE06 supercell at one k-point, with the atoms held where r²SCAN left them after a search in PBEsol, and corrected for its size", "program": "VASP 6.6.1, with our DFT code for the band gap and the permittivities, and pydefect 0.10.1 for the correction", "known_error": "This sort of defect wasn't checked systematically, but donors' levels deeper than 0.1 eV were 0.3 eV from measured ones on average, and anion vacancies' 0.5 eV; it binds localised holes less deeply than our study in r²SCAN, by up to 2 eV in the widest gaps."}, "notes": ["Charges from +2 to −2 were calculated, in a supercell of 54 atoms whose images lie 10.2 Å apart. There, at one mean-value k-point, away from Γ, VASP relaxed 17 defect structures with PBEsol, and then, with r²SCAN, the best at each charge that the defect held. A relaxation stops, often at its first step in the second functional, once it is predicted to gain under 4 meV more in the first or 8 meV in the second, and that gain is counted. One that runs out of steps may have up to 50 meV left. The size correction (after Kumagai and Oba) uses a static permittivity of 12 to 83 by axis.", "An electron that might trap itself beside it wasn't sought. Only the nearest neighbours are listed, so longer bonds may be left out.", "The remaining notes are on the crystal's structure and ground state.", "Without spin–orbit coupling, the gap in r²SCAN of a compound of Pb, Bi or Po can be far wider than the real one, as it is in PbTe and Bi₂Te₃.", "With spin–orbit coupling a gap in r²SCAN is usually too narrow, so it needn't be nearer the real one than the gap without."], "values": {"host_band_gap_eV": 1.69, "stable_charges": null, "transition_levels": [{"charges": "0/-2", "above_valence_band_eV": null, "below_conduction_band_eV": null}]}, "structure": {"cell": {"a": 13.566, "b": 4.101, "c": 9.581, "beta": 123.17}, "sites": [["Sr", "4i", 0.1069, 0, 0.3977], ["Bi", "4i", 0.3086, 0, 0.8624], ["O", "4i", 0.3126, 0, 0.6479], ["Se", "2a", 0, 0, 0], ["Se", "4i", 0.3714, 0, 0.2858]], "relaxed_in": "r²SCAN", "starting_structure": "a measured one from the Crystallography Open Database"}, "ground_state": {"method": "r²SCAN", "program": "our DFT code", "energy_above_hull_meV_per_atom": 0, "magnetic_order": "none"}, "notes_on_the_results": {"notes": ["VASP then ran HSE06 on four of the defect's structures and on the perfect cell, with the atoms held. Those are the states that were stable in r²SCAN or might become so, and the hybrid hasn't tested any other charge. The valence-band top is the perfect cell's highest level, moved by r²SCAN's step from its k-point to the true top, and the gap of 1.7 eV is HSE06's by our DFT code. These values leave out spin–orbit coupling, which narrows the ground state's gap by 0.45 eV.", "As the Fermi level rises through the gap, the defect's charge seems to go from 0 to −2. (0/−2) isn't settled: at a charge of −1, its hole might trap itself in so polar a crystal, and no distortion that would trap it was calculated. Whatever that state's energy, the charges 0 and −2 cross 1.54 eV above the valence-band top and 0.15 eV below the conduction-band bottom. The charge of 0 may not be stable at all, since the state at a charge of −1 may lie lower. No positive state was found to be stable in the gap (though the crossing (+1/0) lies only 0.19 eV inside the valence band).", "Counting from the valence-band top, the study from r²SCAN's energies, in the same gap, has (+1/0) at 0.05 eV; (0/−2) unsettled at 1.49 eV. That study's energy at a charge of +1 isn't plain r²SCAN's, whose self-interaction tends to spread a carrier. The trapped hole's energy is taken from its orbital, as calculated in the same structure without that carrier.", "At a charge of 0, it has 1 Bi at 2.55 Å and 3 Sr at 2.82 to 2.86 Å, where O had 1 Bi at 2.08 Å and 3 Sr at 2.48 Å. At a charge of −2, it has 1 Bi at 2.67 Å and 3 Sr at 2.89 to 2.93 Å, where O had 1 Bi at 2.08 Å and 3 Sr at 2.48 Å, and lies 0.4 Å off the site, and one Bi atom has moved 0.9 Å away from the defect's site.", "The remaining notes are on the crystal's structure and ground state.", "The crystal's relaxation began in space group P2_1/c with 18 atoms in the primitive cell, and ended within 0.03 Å of the higher symmetry of space group C2/m."]}, "run_times": {"this_property": ["Our DFT code, r²SCAN single point (9 atoms, 48 k-points): 8 s on 4 vCPUs (AMD EPYC).", "Our DFT code, HSE06 single point with band energies (9 atoms, 81 k-points, bands at 5 k-points): 2.6 min on 16 vCPUs (AMD EPYC).", "Our DFT code, r²SCAN single point with band energies (9 atoms, 108 k-points, bands at 4 k-points): 24 s on 4 vCPUs (AMD EPYC).", "Our DFT code, r²SCAN DFPT Γ-point phonons, permittivity and Born charges with their ground state (9 atoms, 81 k-points, 375-point k-mesh for the density and further k-points of its own for the field's response): 1.9 min on 16 vCPUs (AMD EPYC).", "pydefect, finite-size charge corrections, 24 runs: 2 to 12 s each on 4 vCPUs (AMD EPYC), summing to 85 s.", "Its runs, timed or not, include those on the perfect crystal, and the semilocal search for the defect's structures."]}}